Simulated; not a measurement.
{"formula": "Na2AgScI6", "space_group": "R3", "property": "orbital make-up of the electronic states", "method": {"name": "r²SCAN+rVV10, with Löwdin's projections of the states", "program": "our DFT code", "known_error": "In our tests on 61 crystals, our DFT code and VASP agreed within 0.05 eV on a centre and 1 point on a share nine times in ten, but another choice of orbitals often changes a share by 10 to 60% of itself, and typically moves a centre by 0.1 eV, or by 0.3 for an early metal's d and 0.7 for a metal's p."}, "notes": ["Our DFT code projects the states on free atoms' orbitals, made orthogonal by Löwdin's method, and our own script averages over energy, so counts and shares are approximate.", "A shell's centre is the mean energy of the middle 80% of its filled states, over all its element's atoms, and its marks are the means around their 10% and 90% points. Its count includes its share of the bonds, so a formally empty shell has one too.", "Energies are from the valence-band top, and states are counted down to −12 eV, or −17 for Sc 3d and I 5p. A shell may have gaps between its marks, so its centre is a mean and needn't be a level. Weight in a distant band can pull a mark far out, and the centre too.", "The shares of the highest filled and the lowest empty state are means over any states that are degenerate with them. Those within 0.3 eV can differ, since a flatter band nearby can outweigh that state.", "The rest of the states lies in shells that aren't named, such as most elements' outer s, or in no orbital, as between the atoms. Most metals' empty p shells aren't projected on, so their neighbours' counts and shares take in part of that weight.", "The d shell of Sc is wide enough to take in part of the neighbours' states, so its weight in the filled states can be too high.", "These states are calculated without spin–orbit coupling, which would split I 5p.", "The remaining notes are on the crystal's structure and ground state.", "r²SCAN+rVV10 puts Cu's and Ag's filled d levels too high, so such a compound's gap is typically 1 to 2 eV too narrow, and can close.", "With spin–orbit coupling a gap in r²SCAN+rVV10 is usually too narrow, so it needn't be nearer the real one than the gap without."], "caution": "The crystal's structure or ground state is in some doubt; see the notes after the results.", "structure": {"cell": {"a": 7.709, "c": 20.98}, "sites": [["Na", "3a", 0, 0, 0], ["Na", "3a", 0, 0, 0.4808], ["Ag", "3a", 0, 0, 0.2127], ["Sc", "3a", 0, 0, 0.8046], ["I", "9b", 0.0333, 0.3501, 0.398], ["I", "9b", 0.0358, 0.6735, 0.5608]], "relaxed_in": "r²SCAN+rVV10", "starting_structure": "a calculated one from the Alexandria database"}, "values": {"filled_shells": {"Ag 4d": {"electrons_per_atom": 9.9, "centre_eV": -2.49, "lower_mark_eV": -3.4, "upper_mark_eV": -0.9}, "Sc 3d": {"electrons_per_atom": 1.6, "centre_eV": null, "lower_mark_eV": null, "upper_mark_eV": -0.9}, "I 5p": {"electrons_per_atom": 5.5, "centre_eV": -1.48, "lower_mark_eV": -3.0, "upper_mark_eV": -0.4}}, "shares_within_0.3_eV_of_the_valence_band_top_percent": {"I 5p": 85, "Ag 4d": 13, "Sc 3d": 1, "the rest": 1}, "shares_within_0.3_eV_of_the_conduction_band_bottom_percent": {"Sc 3d": 87, "I 5p": 8, "the rest": 5}, "shares_of_the_highest_filled_state_percent": {"I 5p": 81, "Ag 4d": 18, "the rest": 1}, "shares_of_the_lowest_empty_state_percent": {"Sc 3d": 84, "I 5p": 4, "the rest": 11}}, "ground_state": {"method": "r²SCAN+rVV10", "program": "our DFT code", "energy_above_hull_meV_per_atom": 39, "magnetic_order": "none"}, "notes_on_the_results": {"notes": ["Part of Sc 3d lies far down, among the s bands, which pull its lower mark down to −6.7 eV, and can pull its centre too, which comes out at −1.82 eV, so neither is given as a value.", "The remaining notes are on the crystal's structure and ground state.", "Started from a learned potential's guess instead, DFT relaxes the crystal into another form, with space group R3 and 35.36 Å³ per atom, which is 6 meV per atom lower, and which the energy above the hull doesn't count."]}, "run_times": {"this_property": ["Our DFT code, r²SCAN+rVV10 single point with density of states (10 atoms, 4×4×4 k-mesh, 9×9×9 k-mesh for the density of states): 65 s on 16 vCPUs (Intel Xeon)."]}}